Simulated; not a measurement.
{"formula": "CsH2ICl8", "space_group": "P-1", "property": "orbital make-up of the electronic states", "method": {"name": "r²SCAN+rVV10, with Löwdin's projections of the states", "program": "our DFT code", "known_error": "In our tests on 61 crystals, our DFT code and VASP agreed within 0.05 eV on a centre and 1 point on a share nine times in ten, but another choice of orbitals often changes a share by 10 to 60% of itself, and typically moves a centre by 0.1 eV, or by 0.3 for an early metal's d and 0.7 for a metal's p."}, "notes": ["Our DFT code projects the states on free atoms' orbitals, made orthogonal by Löwdin's method, and our own script averages over energy, so counts and shares are approximate.", "A shell's centre is the mean energy of the middle 80% of its filled states, over all its element's atoms, and its marks are the means around their 10% and 90% points. Its count includes its share of the bonds, so a formally empty shell has one too.", "Energies are from the valence-band top, and states are counted down to −12 eV, or −17 for Cs 5p, I 5p and Cl 3p. A shell may have gaps between its marks, so its centre is a mean and needn't be a level. Weight in a distant band can pull a mark far out, and the centre too.", "The shares of the highest filled and the lowest empty state are means over any states that are degenerate with them. Those within 0.3 eV can differ, since a flatter band nearby can outweigh that state.", "The rest of the states lies in shells that aren't named, such as most elements' outer s, or in no orbital, as between the atoms. Most metals' empty p shells aren't projected on, so their neighbours' counts and shares take in part of that weight.", "The empty d shell of Cs isn't projected on, so the other atoms' shares take in part of that weight.", "These states are calculated without spin–orbit coupling, which would split Cs 5p and I 5p.", "The remaining notes are on the crystal's structure and ground state.", "The gap of a halide in r²SCAN+rVV10 is typically 25 to 35% too narrow, by our tests.", "With spin–orbit coupling a gap in r²SCAN+rVV10 is usually too narrow, so it needn't be nearer the real one than the gap without."], "caution": "The crystal's structure or ground state is in some doubt; see the notes after the results.", "values": {"filled_shells": {"Cs 5p": {"electrons_per_atom": 6.0, "centre_eV": -5.96, "lower_mark_eV": -6.0, "upper_mark_eV": -5.5}, "H 1s": {"electrons_per_atom": 0.4, "centre_eV": -4.91, "lower_mark_eV": -5.4, "upper_mark_eV": -4.8}, "I 5p": {"electrons_per_atom": 3.3, "centre_eV": null, "lower_mark_eV": null, "upper_mark_eV": -5.1}, "Cl 3p": {"electrons_per_atom": 5.4, "centre_eV": -1.53, "lower_mark_eV": -4.5, "upper_mark_eV": -0.5}}, "shares_within_0.3_eV_of_the_valence_band_top_percent": {"Cl 3p": 89, "the rest": 11}, "shares_within_0.3_eV_of_the_conduction_band_bottom_percent": {"Cl 3p": 52, "I 5p": 43, "the rest": 5}, "shares_of_the_highest_filled_state_percent": {"Cl 3p": 89, "the rest": 11}, "shares_of_the_lowest_empty_state_percent": {"Cl 3p": 50, "I 5p": 44, "the rest": 6}}, "structure": {"cell": {"a": 6.399, "b": 6.32, "c": 8.951, "alpha": 91.04, "beta": 61, "gamma": 81.38}, "sites": [["Cs", "1a", 0, 0, 0], ["H", "2i", 0.546, 0.6066, 0.2716], ["I", "1b", 0, 0, 0.5], ["Cl", "2i", 0.0085, 0.3133, 0.6668], ["Cl", "2i", 0.3158, 0.1134, 0.2289], ["Cl", "2i", 0.3221, 0.7775, 0.5438], ["Cl", "2i", 0.3273, 0.4507, 0.8928]], "relaxed_in": "r²SCAN+rVV10", "starting_structure": "a calculated one from the Alexandria database"}, "ground_state": {"method": "r²SCAN+rVV10", "program": "our DFT code", "energy_above_hull_meV_per_atom": 8, "magnetic_order": "none"}, "notes_on_the_results": {"notes": ["Part of I 5p lies far down, among the s bands, which pull its lower mark down to −14.2 eV, and can pull its centre too, which comes out at −6.28 eV, so neither is given as a value.", "The highest energy at which Cs 5p holds most of the states is −5.87 eV, and the next band begins 0.30 eV above that.", "The remaining notes are on the crystal's structure and ground state.", "The crystal's relaxation moved far from the starting structure.", "The crystal's strongest bonds, judged by their lengths, formed layers before its relaxation, and now form a three-dimensional network."]}, "run_times": {"this_property": ["Our DFT code, r²SCAN+rVV10 single point with density of states (12 atoms, 4×4×4 k-mesh, 567-point k-mesh for the density of states): 47 s on 16 vCPUs (Intel Xeon)."]}}